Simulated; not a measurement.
{"formula": "TlAgVI6", "space_group": "C2", "property": "orbital make-up of the electronic states", "method": {"name": "r²SCAN+U+rVV10 (U = 1 eV on V), with Löwdin's projections of the states", "program": "our DFT code", "known_error": "In our tests on eleven compounds of Cr to Ni, VASP's U, which acts on other orbitals than our DFT code's, gave the d states 1 to 9 points more of the valence edge, in one made the lowest empty state another band's, and moved the d states' centre up by up to 0.4 eV and the anion's p down by up to 0.6 in the five where those were compared, while another choice of orbitals often changes a share by 10 to 60% of itself."}, "notes": ["Our DFT code projects the states on free atoms' orbitals, made orthogonal by Löwdin's method, and our own script averages over energy, so counts and shares are approximate.", "A shell's centre is the mean energy of the middle 80% of its filled states, over all its element's atoms, and its marks are the means around their 10% and 90% points. Its count includes its share of the bonds, so a formally empty shell has one too.", "Energies are from the valence-band top, and states are counted down to −12 eV, or −17 for Tl 6s, Tl 6p, V 3d and I 5p. A shell may have gaps between its marks, so its centre is a mean and needn't be a level. Weight in a distant band can pull a mark far out, and the centre too.", "The U lowers the filled states of the shell that it acts on and raises the empty ones, so these figures depend on its size.", "The shares of the highest filled and the lowest empty state are means over any states that are degenerate with them. Those within 0.3 eV can differ, since a flatter band nearby can outweigh that state.", "The rest of the states lies in shells that aren't named, such as most elements' outer s, or in no orbital, as between the atoms. Most metals' empty p shells aren't projected on, so their neighbours' counts and shares take in part of that weight.", "These states are calculated without spin–orbit coupling, which would split I 5p and Tl 6p, and could mix or swap the make-up of the band edges.", "The remaining notes are on the crystal's structure and ground state.", "In our tests on five chlorides and bromides, the gap in r²SCAN with a U was up to 1.5 eV too narrow.", "With spin–orbit coupling a gap in r²SCAN+U+rVV10 is usually too narrow, so it needn't be nearer the real one than the gap without.", "r²SCAN+U+rVV10 can choose the wrong magnetic order, or give one to a crystal that really has none.", "With a U, an order of the d orbitals can distort a crystal far more than it really does."], "caution": "The crystal's structure or ground state is in some doubt; see the notes after the results.", "structure": {"cell": {"a": 7.672, "b": 12.382, "c": 7.171, "beta": 94.65}, "sites": [["Tl", "2a", 0, 0, 0], ["Ag", "2b", 0, 0.679, 0.5], ["V", "2b", 0, 0.331, 0.5], ["I", "4c", 0.1315, 0.5053, 0.7257], ["I", "4c", 0.1715, 0.1954, 0.7446], ["I", "4c", 0.2051, 0.8317, 0.7106]], "relaxed_in": "r²SCAN+U+rVV10 (U = 1 eV on V)", "starting_structure": "a calculated one from the Alexandria database"}, "values": {"filled_shells": {"Tl 6s": {"electrons_per_atom": 1.9, "centre_eV": -4.42, "lower_mark_eV": -5.5, "upper_mark_eV": -0.8}, "Tl 6p": {"electrons_per_atom": 1.0, "centre_eV": null, "lower_mark_eV": null, "upper_mark_eV": -1.0}, "Ag 4d": {"electrons_per_atom": 9.7, "centre_eV": -3.68, "lower_mark_eV": -4.4, "upper_mark_eV": -2.0}, "V 3d": {"electrons_per_atom": 3.6, "centre_eV": -1.94, "lower_mark_eV": -3.4, "upper_mark_eV": -0.7}, "I 5p": {"electrons_per_atom": 5.3, "centre_eV": -2.06, "lower_mark_eV": -4.0, "upper_mark_eV": -0.6}}, "shares_within_0.3_eV_of_the_valence_band_top_percent": {"I 5p": 76, "Ag 4d": 12, "Tl 6s": 5, "V 3d": 3, "Tl 6p": 2, "the rest": 2}, "shares_within_0.3_eV_of_the_conduction_band_bottom_percent": {"I 5p": 74, "Ag 4d": 15, "Tl 6s": 5, "V 3d": 2, "Tl 6p": 2, "the rest": 2}, "shares_of_the_highest_filled_state_percent": {"I 5p": 77, "Ag 4d": 11, "Tl 6s": 8, "V 3d": 2, "Tl 6p": 1, "the rest": 1}, "shares_of_the_lowest_empty_state_percent": {"I 5p": 72, "Ag 4d": 16, "V 3d": 3, "Tl 6s": 3, "Tl 6p": 3, "the rest": 2}}, "ground_state": {"method": "r²SCAN+U+rVV10", "program": "our DFT code", "energy_above_hull_meV_per_atom": 73, "magnetic_order": "antiferromagnetic"}, "notes_on_the_results": {"notes": ["Part of Tl 6p lies far down, among the s bands, which pull its lower mark down to −12.4 eV, and can pull its centre too, which comes out at −4.36 eV, so neither is given as a value.", "The remaining notes are on the crystal's structure and ground state.", "The crystal's relaxation began in space group P312 with 9 atoms in the primitive cell, and didn't keep that symmetry.", "The electrons with a U may settle in several states, and this is the lowest that a search found in this cell."]}, "run_times": {"this_property": ["Our DFT code, r²SCAN+U+rVV10 single point with density of states (18 atoms, 75 k-points, 324-point k-mesh for the density of states, spin-polarised): 8.6 min on 16 vCPUs (Intel Xeon)."]}}